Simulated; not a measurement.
{"formula": "CrTi3Se6", "space_group": "R-3", "property": "band gap", "method": {"name": "HSE06, without phonons or spin–orbit coupling", "program": "dft", "known_error": "In our tests on 44 magnetic insulators of 3d metals, HSE06 missed the measured gap, mostly an edge of absorption, by 0.7 eV on average, and was usually too wide."}, "notes": ["Whether the gap is direct is judged in the zone of the magnetic cell, which is twice as large as the crystal's primitive cell and folds its bands.", "HSE06 can open a false gap in a magnetic chalcogenide, pnictide or intermetallic compound of V, Cr, Fe, Co or Ni that is really a metal, or make a real gap far too wide: in one of our tests three times the measured one.", "The remaining notes are on the crystal's structure and ground state.", "Without a U, r²SCAN can turn an insulating sulfide or selenide with moments into a metal, as r²SCAN did GaV₄S₈ in our tests, though most such metals had no gap in HSE06 either.", "r²SCAN can give a metal moments that are too large, or that the real one lacks, and can choose the wrong order."], "caution": "Some of these results are doubtful; see the notes after them.", "values": {"band_gap_eV": 0.17, "gap_type": "indirect", "least_direct_gap_eV": 0.58}, "structure": {"cell": {"a": 6.21, "c": 18.468}, "sites": [["Cr", "3a", 0, 0, 0], ["Ti", "3b", 0, 0, 0.5], ["Ti", "6c", 0, 0, 0.1697], ["Se", "18f", 0.0024, 0.3344, 0.0836]], "relaxed_in": "r²SCAN", "starting_structure": "a calculated one from the Open Quantum Materials Database"}, "ground_state": {"method": "r²SCAN", "program": "dft", "energy_above_hull_meV_per_atom": 0, "band_gap_eV": 0.0, "magnetic_order": "antiferromagnetic"}, "notes_on_the_results": {"notes": ["HSE06's state is the lower of two that were found with the d or f orbitals filled differently, by 23 meV per atom."]}, "run_times": {"this_property": ["HSE06 single point with band energies, 5 runs (20 atoms, 49 k-points, spin-polarised): from 1.9 min (bands at 7 k-points) to 4.8 min (bands at 19 k-points) on 32 vCPUs (AMD EPYC), summing to 21 min.", "PBEsol+U single point (20 atoms, 16 k-points, spin-polarised): 37 s on 4 vCPUs (AMD EPYC).", "PBEsol+U single point (20 atoms, 16 k-points, spin-polarised): 27 s on 16 vCPUs (AMD EPYC).", "PBEsol+U search for the lowest filling of the orbitals (20 atoms, 16 k-points, spin-polarised, light settings): 5.2 min on 16 vCPUs (AMD EPYC).", "PBEsol+U single point, 5 runs (20 atoms, 16 k-points, spin-polarised): 40 s to 1.7 min each on 4 vCPUs (AMD EPYC), summing to 6.7 min.", "Together these used 13 vCPU-hours."]}}